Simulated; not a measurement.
{"formula": "CsCrP2Se5S2", "space_group": "C2", "property": "relaxed structure and formation energy", "method": {"name": "r²SCAN+rVV10", "program": "dft"}, "notes": ["A learned potential took the relaxation's first steps, and DFT finished it. No distortion of lower symmetry was looked for, except any that an order of spins or orbitals brings, so the crystal may be unstable against one.", "The hull is built from a list of measured and predicted phases of these elements, in the same method. Most of those were relaxed by a learned potential and then loosely by DFT, which in a few left the potential's cell as it was.", "In our tests the cohesive energies of 22 transition metals missed by 0.4 eV per atom on average, and a compound carries its elements' errors in proportion.", "A label such as Se1 counts that element's sites, in the structure's order.", "The formation energy is relative to bcc Cs, antiferromagnetic bcc Cr, black P (measured enthalpies usually start from red P or else from white P, which lies higher), trigonal Se and orthorhombic S₈.", "Our list of phases has no other structure of this formula, so none was compared.", "Its gap is called direct or indirect in the zone of the magnetic cell, which is twice as large as the crystal's primitive cell and folds its bands.", "Without a U, the gap in r²SCAN+rVV10 of a compound with moments on an open d shell can be several times too narrow.", "r²SCAN+rVV10 can choose the wrong magnetic order, or give one to a crystal that really has none."], "values": {"formation_energy_eV_per_atom": -0.605, "energy_above_hull_meV_per_atom": 0, "cohesive_energy_eV_per_atom": 3.45, "band_gap_eV": 1.83, "gap_is_direct": false, "least_direct_gap_eV": 1.88, "density_g_per_cm3": 3.89, "volume_Å3_per_atom": 27.4, "magnetic_order": "antiferromagnetic", "kind_of_order_is_decided_in_this_method": true, "net_moment_μB_per_formula_unit": 0.0, "dimensions_of_bonding": 3, "is_polar": true, "nearest_neighbours_Å": {"P–S": 2.02, "P–Se": 2.19, "Cr–S": 2.44, "Cs–Se": 3.59}, "neighbours": {"Cs": "10 Se at 3.59 to 4.21 Å and 2 S at 3.61 Å", "Cr": "2 S at 2.44 Å and 4 Se at 2.55 Å [CrS₂Se₄ octahedron, angles 85 to 104°]", "P": "1 S at 2.02 Å and 3 Se (2 at 2.19 and 1 at 2.30 Å)", "Se1": "2 P at 2.30 Å (104° apart) and 2 Cs at 3.59 Å", "Se2 and Se3": "1 P at 2.19 Å, 1 Cr at 2.55 Å (P–Se–Cr 85 to 86°) and 2 Cs at 3.82 to 4.21 Å", "S": "1 P at 2.02 Å, 1 Cr at 2.44 Å (P–S–Cr 116°) and 1 Cs at 3.61 Å"}, "shortest_distances_of_other_pairs_Å": {"Cs–P": 4.37}, "lowest_mixture_of_other_formulas": [{"formula": "CsCrP2Se7", "space_group": "C2", "share_of_atoms": 0.714, "formation_energy_eV_per_atom": -0.546, "structure_is_from": "OQMD"}, {"formula": "CsCrP2S7", "space_group": "C2", "share_of_atoms": 0.286, "formation_energy_eV_per_atom": -0.748, "structure_is_from": "the Materials Project"}], "energy_above_that_mixture_meV_per_atom": -1}, "structure": {"cell": {"a": 9.039, "b": 9.729, "c": 6.946, "beta": 99.29}, "sites": [["Cs", "2a", 0, 0, 0], ["Cr", "2b", 0, 0.5807, 0.5], ["P", "4c", 0.2013, 0.2395, 0.5767], ["Se", "2b", 0, 0.0944, 0.5], ["Se", "4c", 0.1472, 0.6118, 0.2197], ["Se", "4c", 0.1824, 0.7581, 0.6749], ["S", "4c", 0.1452, 0.4115, 0.7099]], "relaxed_in": "r²SCAN+rVV10", "before_relaxation": {"source": "a calculated one from the Open Quantum Materials Database", "space_group": "C2", "cell": {"a": 9.138, "b": 9.914, "c": 7.22, "beta": 97.79}, "sites": [["Cs", "2a", 0, 0, 0], ["Cr", "2b", 0, 0.5811, 0.5], ["P", "4c", 0.2013, 0.2441, 0.5738], ["Se", "2b", 0, 0.1018, 0.5], ["Se", "4c", 0.1525, 0.6136, 0.2321], ["Se", "4c", 0.1728, 0.7571, 0.667], ["S", "4c", 0.1447, 0.416, 0.6997]]}}, "notes_on_the_results": {"notes": ["Through its 4 Se and 2 S, Cr shares edges with 2 P, and corners with 2 P. Through its 3 Se and 1 S, P shares an edge with 1 Cr, and corners with 1 Cr and 1 P (P–Se–P 104°). That count leaves out Cs."], "on_the_method": {"known_error": "On compounds with a large volume per atom in our tests, it missed measured formation enthalpies by 0.06 eV per atom and volumes by 1.7% on average. Its competing phases and elements may have used any of our builds. Put on one zero, their energies agreed within 0.13 meV per atom in nine of ten, but about one magnetic run in fifty ended in another state."}}, "run_times": {"relaxation_and_ground_state": ["The learned potential PET-OMat, first guess at the structure, which DFT may not use (11 atoms): 14 s on 4 vCPUs (AMD EPYC).", "r²SCAN+rVV10 single point, 6 runs (11 atoms): from 14 s (36 k-points, light settings) to 29 s (32 k-points, spin-polarised) on 4 vCPUs (Intel Xeon), summing to 2.2 min.", "r²SCAN+rVV10 single point, 7 runs (spin-polarised): from 6 s (22 atoms, 21 k-points, light settings) to 28 s (22 atoms, 64 k-points) on 16 vCPUs, summing to 83 s.", "r²SCAN+rVV10 relaxation, 2 runs (11 atoms, spin-polarised): 11 s (32 k-points, 7 steps) and 24 s (36 k-points, 4 steps) on 16 vCPUs.", "r²SCAN+rVV10 single point with band energies, 3 runs (22 atoms, 64 k-points, spin-polarised): from 48 s (bands at 50 k-points) to 77 s (bands at 68 k-points) on 16 vCPUs, summing to 3.0 min.", "Together these used 89 vCPU-minutes."]}}